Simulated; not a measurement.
{"formula": "CaFeTeO6", "space_group": "P-31c", "property": "magnetocrystalline anisotropy and orbital moments", "method": {"name": "r²SCAN with spin–orbit coupling, in the projected form, by second variation", "program": "dft", "known_error": "Our tests hardly cover such a crystal, and so don't give its error. r²SCAN has no unique form for spins that can tilt. On 60 random magnets with small cells, in the DFT code but with older PAW data and coarser k-meshes, the spin–orbit part in its multicollinear form, which we trust less, differed from the projected form's by a median of 21%, and had the other sign for 6. In the projected form, second variation came within 10% of self-consistent runs for 56 of the 58 of those that had both."}, "notes": ["These values belong to the calculated collinear order, which may well not be the real one, and another order would have others.", "The anisotropy field is 2K/M, the magnetic hardness is √(K/μ₀M²), and the bound on the energy product is for a coercivity as large as that field.", "None of the insulators with first-row d³ or high-spin d⁵ ions that we set against measurement had a measured anisotropy over 0.3 meV per magnetic atom. Where the calculated one was larger, PBE and r²SCAN have differed by as much as a factor of two or three.", "The anisotropy is for 0 K, and includes the dipolar energy. We haven't tested the orbital moments against measurements.", "The remaining notes are on the crystal's structure and ground state.", "In our tests on oxides, the gap in r²SCAN with a U missed measured ones by 0.5 eV on average, and was about as often too wide as too narrow.", "r²SCAN+U can choose the wrong magnetic order, or give one to a crystal that really has none."], "caution": "Some of these results are doubtful; see the notes after them.", "values": {"anisotropy_constant_MJ_per_m3": 1.43, "anisotropy_energy_meV_per_magnetic_atom": 1.0, "easy_axis": "[0 1 −0.40]", "hard_axis": "[210]", "direction_is_clear_of_the_known_error": null, "anisotropy_field_T": 8.8, "magnetic_hardness_parameter": 3.28, "bound_on_the_energy_product_kJ_per_m3": 33, "spin_magnetisation_T": 0.41, "orbital_moments_μB": {"spins along [0 1 −0.40]": {"Fe": 0.001}, "spins along [0 1 0.64]": {"Fe": 0.015}}}, "structure": {"cell": {"a": 5.108, "c": 10.097}, "sites": [["Ca", "2b", 0, 0, 0], ["Fe", "2c", "1/3", "2/3", 0.25], ["Te", "2d", "2/3", "1/3", 0.25], ["O", "12i", -0.0032, 0.3707, 0.1438]], "relaxed_in": "r²SCAN+U (U = 2.5 eV on Fe)", "starting_structure": "a calculated one from the Alexandria database"}, "ground_state": {"method": "r²SCAN+U", "program": "dft", "energy_above_hull_meV_per_atom": 34, "magnetic_order": "ferromagnetic", "kind_of_order_is_decided_in_this_method": false}, "notes_on_the_results": {"notes": ["These values may be far off, even in sign, since it is an insulator whose Fe has 4 of one spin's d orbitals, and none of the other's, over 80% full.", "Spin–orbit coupling is added to the collinear state by second variation. In r²SCAN the spin moments within atomic spheres are Fe 3.18; O 0.13, 0.07 and 0.03 μB. This calculation leaves out the U, so its moments and gap differ from the ground state's. Without spin–orbit coupling, and on a rough k-mesh, the gap is about 0.5 eV.", "The easiest direction comes out as [0 1 −0.40]. Spins along [0 1 0.64] cost 1.02 meV per magnetic atom more, and along [210], the hardest, 1.14. The barrier between the first two is K = 1.43 MJ/m³. The order has less symmetry than the crystal, and these directions are for one of its domains.", "In meV per magnetic atom, the energy along [0 1 0.64] less that along [0 1 −0.40] is made of +1.01 from spin–orbit coupling in second variation and +0.01 from the dipolar fields between the atoms (without a sample's shape). Half the change in each element's spin–orbit energy is Ca +0.00, Fe +1.09, Te +0.00, O −0.07. That splits what two elements cause together equally between them, and would add up to the first part if second order were exact.", "Orbital moments are means over a site's atoms, projected on orthogonalised (Löwdin) atomic orbitals, in second variation, and positive where parallel to the atom's spin.", "The dipolar part is summed over the spin density of the run without spin–orbit coupling. It leaves out each atom's field on itself, taking an atom to be all the points that lie nearest to it.", "In its projected form, r²SCAN sees the spin density only along the direction that is being tested, so a tilt of the spins away from that direction has no exchange field.", "The finest k-mesh has 600 points, with a smearing of 0.05 eV. The directions are compared by their free energies at that smearing. The PAW data and the cutoff, of 594 eV, are the defaults of the DFT code.", "The remaining notes are on the crystal's structure and ground state.", "The magnetic order is undecided, since the lowest states are too close to rank with confidence.", "The gap depends on the order: in r²SCAN+U and on the same k-points, another state, with opposed spins and no net moment, has a gap that is 0.14 eV wider.", "A distortion to a lower symmetry strains the crystal by up to 2.5% and shifts atoms by up to 0.07 Å, which is averaged out in the structure that is given."]}, "run_times": {"this_property": ["r²SCAN single point (18 atoms, 75 k-points, spin-polarised): 25 s on 4 vCPUs (Intel Xeon).", "NumPy and SciPy, dipolar sum over the spin density: 13 s on 4 vCPUs (Intel Xeon).", "r²SCAN single point with force-theorem magnetic anisotropy, continued from the converged state (18 atoms, 75 k-points, 600-point k-mesh for the non-self-consistent bands, spin-polarised): 4.3 min on 4 vCPUs (Intel Xeon).", "Together these used 20 vCPU-minutes."]}}